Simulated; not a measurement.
{"formula": "KCuPuCl6", "space_group": "P-1", "property": "Bader charges", "method": {"name": "r²SCAN+U+rVV10 (U = 3 eV on Cu), with Bader's analysis of the density", "program": "our DFT code", "known_error": "In our tests on over 100 crystals, our DFT code's and VASP's mean charges of an element differed by 0.01 e in the median, and by about 0.3 e at most, in perchlorates, where our DFT code's match a calculation with all the electrons."}, "notes": ["A Bader charge is not an oxidation state: in a salt it's usually smaller, and in an alloy it also counts how the atoms share the space.", "Our own script averages the atoms' charges, and gives any maximum of the density on a bond between two like atoms of a non-metal or metalloid to those atoms.", "Electrons between the atoms, as in an electride, count as an atom's unless the density has a maximum there.", "The values leave out spin–orbit coupling.", "The remaining notes are on the crystal's structure and ground state.", "A partly filled 5f shell has several states in r²SCAN, and a calculation can end in one that is up to 0.1 eV per atom above the lowest, with another gap and another ranking of the magnetic orders. An order of the 5f electrons can distort a crystal far more here than it really does: in our tests it strained a cubic one by 3.5%.", "r²SCAN+U+rVV10 can choose the wrong magnetic order, or give one to a crystal that really has none."], "caution": "The crystal's structure or ground state is in some doubt; see the notes after the results.", "structure": {"cell": {"a": 6.483, "b": 6.513, "c": 13.464, "alpha": 90.87, "beta": 91.43, "gamma": 116.16}, "sites": [["K", "1a", 0, 0, 0], ["K", "1b", 0, 0, 0.5], ["Cu", "2i", 0.3308, 0.672, 0.2493], ["Pu", "2i", 0.3411, 0.6605, 0.7503], ["Cl", "2i", 0.0001, 0.6514, 0.1515], ["Cl", "2i", 0.0041, 0.3797, 0.367], ["Cl", "2i", 0.3458, 0.9986, 0.3479], ["Cl", "2i", 0.3527, 0.3929, 0.1335], ["Cl", "2i", 0.3779, 0.0021, 0.8664], ["Cl", "2i", 0.3885, 0.3513, 0.6361]], "relaxed_in": "r²SCAN+U+rVV10 (U = 3 eV on Cu)", "starting_structure": "a calculated one from the Alexandria database"}, "values": {"mean_charges_e": {"K": 0.87, "Cu": 0.83, "Pu": 2.22, "Cl": -0.65}, "mean_basin_volumes_Å3": {"K": 21.5, "Cu": 11.9, "Pu": 18.6, "Cl": 32.8}}, "ground_state": {"method": "r²SCAN+U+rVV10", "program": "our DFT code", "energy_above_hull_meV_per_atom": 58, "magnetic_order": "ferromagnetic", "kind_of_order_is_decided_in_this_method": false}, "notes_on_the_results": {"notes": ["The basins leave out 2% of the cell, where the density is under 0.001 electrons per bohr³.", "The remaining notes are on the crystal's structure and ground state.", "The crystal's structure is within 0.1 Å of space group C2/c.", "The crystal's relaxation began in space group P-31c with 18 atoms in the primitive cell, and didn't keep that symmetry.", "The ground state's moments on plutonium are the spins alone, without the orbital moments that spin–orbit coupling brings. The real moments on plutonium, and their order, may be quite different, or they may vanish.", "The magnetic order is undecided, since the lowest states are too close to rank with confidence.", "The ground state's Fermi level lies about 0.2 eV above a gap of about 0.6 eV, with 2 electrons between them for every 18 atoms, and about 0.2 eV below a gap of about 0.3 eV, with 2 holes between them for every 18 atoms. r²SCAN puts the filled 5f levels of plutonium too high and the empty ones too low, which can close a gap, and then makes its magnetic order unreliable.", "The crystal comes out as a metal with its U, which suits insulators: a U favours moments, and an order of charges or orbitals that would open a gap can be missed."]}, "run_times": {"this_property": ["Our DFT code, r²SCAN+U+rVV10 single point with Bader charges (36 atoms, 96 k-points, spin-polarised): 17 min on 32 vCPUs (Intel Xeon)."]}}